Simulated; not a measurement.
{"formula": "CuAlO2", "space_group": "R-3m", "property": "the electronic and static permittivities, Born charges and optical vibrations at Γ", "method": {"name": "the dielectric response, starting from the crystal as relaxed in r²SCANh", "program": "our DFT code", "run_in": "r²SCANh", "as_run": ["Our DFT code calculated the response to a field and the vibrations at Γ by perturbation theory in r²SCANh, for the relaxed crystal."], "by_quantity": ["birefringence: r²SCANh, of the electrons alone, at long wavelengths; in size", "refractive index: r²SCANh, of the electrons alone, at long wavelengths"], "in_general": "Perturbation theory gives the electronic permittivity and, except in most magnets, the Born charges. Where it can't take the ground state's functional, another stands in. Harmonic vibrations give the ions' part. Against measurements, r²SCAN's electronic permittivity was typically 5% off (HSE06's 2%), at worst 31% high or 66% low, and the top frequency 3%. Across 120 crystals, r²SCAN's static permittivity was typically 4% off below 20, and 21% above. Our DFT code gives the electrons' response and force constants. A repeat uses VASP. Our own scripts take slopes where runs give only forces or Berry phases, impose symmetry and sum rules, find the modes, and apply Gonze and Lee's formulas."}, "notes": ["Our DFT code calculated the response to a field and the vibrations at Γ by perturbation theory in r²SCANh, for the relaxed crystal."], "structure": {"cell": {"a": 2.841, "c": 16.901}, "sites": [["Cu", "3a", 0, 0, 0], ["Al", "3b", 0, 0, 0.5], ["O", "6c", 0, 0, 0.1098]], "relaxed_in": "r²SCANh", "starting_structure": "a calculated one from the Materials Project"}, "values": {"electronic_permittivity": 4.83, "static_permittivity": 8.6, "refractive_index": 2.198, "birefringence": 0.319, "lowest_optical_vibration_at_Γ_in_cm⁻¹": 157, "highest_vibration_at_Γ_without_the_longitudinal_shift_in_cm⁻¹": 784, "highest_vibration_at_Γ_with_the_longitudinal_shift_in_cm⁻¹": 898}, "notes_on_the_results": {"notes": ["Electronic permittivity ε∞, with the ions held: 5.29 in the plane of a and b and 3.92 along c, with a mean of 4.83. Well below the gap and above the vibrations, the mean gives a refractive index of 2.198, and the birefringence is 0.319, with the lower index for a field along c.", "Born charges in e, as means over directions: Cu +1.06 (principal values +0.84, +0.84 and +1.49), Al +3.02, O −2.04.", "Static permittivity, with the ions free and the cell held: 9.71 in the plane of a and b and 6.30 along c, with a mean of 8.57. Of the 3.74 that the ions add to the mean, 2.69 comes from the vibration at 508 cm⁻¹ (kinetic energy 51% O and 49% Al) and 0.79 from that at 708 cm⁻¹ (62% O and 34% Al). The lowest vibration that adds 0.1 or more is at 157 cm⁻¹ (48% Cu, 29% Al and 23% O), and adds 0.25. The polar vibrations' mean frequency, weighted by what each adds and taken over inverse squares, is 410 cm⁻¹.", "Optical vibrations at Γ, without the longitudinal shift, in cm⁻¹: 157* (×2), 430 (×2), 470*, 508* (×2), 708*, 784. Those marked * are infrared-active. The lowest one's kinetic energy is 48% Cu, 29% Al and 23% O, and the highest one's 100% O. With the field that a long polar wave brings, the highest frequency in any direction is 898 cm⁻¹, and that vibration's kinetic energy is 63% O and 34% Al."]}, "run_times": {"this_calculation": ["Our DFT code, r²SCANh DFPT Γ-point phonons with their ground state (4 atoms, 400 k-points): 4.9 min on 16 vCPUs (AMD EPYC).", "Our DFT code, r²SCANh single point (4 atoms, 108 k-points): 4 s on 16 vCPUs (Intel Xeon).", "Our DFT code, r²SCANh DFPT permittivity and Born charges with their ground state, 2 runs (4 atoms): 41 s (108 k-points) and 71 s (400 k-points) on 16 vCPUs.", "Together these used 1.8 vCPU-hours."]}}